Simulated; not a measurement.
{"material": "amorphous SiO₂/largely crystalline HfO₂ with an oxide layer of 75% Sr and 25% B", "family": "dipole layers between amorphous silica and largely crystalline hafnia", "design": {"dopant": "B", "codopant": "Sr", "share": 75}, "added_cations_1e14_per_cm2": {"B": 1.81, "Sr": 5.44}, "method": "Learned potentials made this structure. NEP89 quenched the two films, and PET-MAD relaxed them, and then, with every mass set to 25 u, melted the middle of the stack at 5000 K, held it at 3200 K for 4.5 ps, cooled it to 1400 K in 9 ps and then to 100 K, and relaxed it. r²SCAN at 500 eV (PAW, Γ point, dipole correction) then relaxed it for up to 12 steps, towards 0.12 eV/Å. Atoms tagged 0 stayed where the potentials put them, and those tagged 2 moved as one body. The undoped stacks' and crystalline oxides' values were calculated beforehand in the DFT code, with the same PAW files. A threshold shift is the vacuum step of a blank, which is the same stack with a layer of HfO₂, less this stack's.", "check_against_measurements": "This method missed its check: for six elements, differences between mean shifts were 0.32 V off, where 0.25 was allowed and predicting no change gives 0.44. That supports a large change's direction, and not its size. The other quantities are unchecked. No measured shift was compared for B. Measured with Sr alone, in other stacks: the most negative of five caps of unknown dose (Kirsch et al., Applied Physics Letters, 2008), whose shifts were 0.25 to 0.6 V in size (Sivasubramani et al., VLSI Symposium 2007).", "limits": "There is no silicon channel, gate metal or fixed charge, and the layer was put at the interface by hand. The potentials have no explicit long-range electrostatics. PET-MAD's energies favour large dipoles more than r²SCAN's do, so it probably exaggerates differences between layers. The slab's free faces can set its gap. The melt's height is fixed by an assumed volume for each oxide, which the added thickness mostly repeats.", "note": "This is one small glass. Its step scatters from glass to glass by 0.6 to 1.2 V, depending on the layer, so only the mean of many is a prediction. A state's shares are as the DFT code divides it among the atoms, and another division would give other shares.", "zero_of_the_shifts": "The blank only adds HfO₂ to HfO₂, which should shift nothing, yet its vacuum step lies 0.26 ± 0.05 V from that of the stack with no layer, for an unknown cause. So the zero of these shifts is unsure by about that much, and those from the blank were mostly more negative than the measured ones.", "threshold_shift_of_all_cells_V": {"mean": -0.932, "standard_error": 0.089, "cells": 127, "mean_from_the_stack_with_no_layer": -0.661}, "r2SCAN": {"vacuum_step_hafnia_less_silica_eV": -1.349, "slab_gap_eV": 3.772, "highest_filled_state_shares": {"O": 0.95, "Si": 0.03, "Hf": 0.0, "Sr": 0.02, "B": 0.0}, "lowest_empty_state_shares": {"O": 0.41, "Si": 0.0, "Hf": 0.58, "Sr": 0.01, "B": 0.0}, "threshold_shift_V": -0.21, "largest_force_left_eV_per_angstrom": 0.067, "dopants": {"B": {"effective_coordination_number": 2.97, "oxygen_bond_angstrom": 1.367, "share_of_its_oxygens_on_Si": 0.33, "share_of_its_oxygens_on_Hf": 0.5}, "Sr": {"effective_coordination_number": 4.9, "oxygen_bond_angstrom": 2.511, "share_of_its_oxygens_on_Si": 0.48, "share_of_its_oxygens_on_Hf": 0.57}}, "Si_O_Si_bridges": 43, "oxygens_on_one_Si": 10, "O_O_bonds": 0}, "structure_from_the_learned_potentials": {"cell_angstrom": [10.5, 10.5, 29.0], "elements": "O O Si O O O O Si Si O O Si O O O Si O O Si Si Si O O Si O O O Si O O Si Si O O O O O Si Si O O O Si Si O O Si O O Si O O O O O O O O O Si O Si Si O O O O Si Si O O Si O Hf O Hf O Hf Hf O O Hf Hf O O O O Hf O O O O O O O Hf O Hf O Hf O Hf O O Hf O O Hf O O O Hf O Hf O O O O O Hf O O O Hf O O O O Hf Hf O Hf Hf Hf O O O Hf O O O O O Hf Sr Sr Sr O O O O B Sr Sr O B O O O Sr O", "tags": "01110100010100111001001000001100110001001010111011101010000110101111011111221112112122221122211211111212211122222222111112111212122112122221122211111111111111111", "positions_angstrom": [[2.293, 9.936, 7.171], [7.726, 0.577, 10.118], [2.239, 6.046, 12.244], [0.614, 5.947, 12.218], [10.026, 10.475, 7.376], [8.69, 6.641, 11.208], [7.614, 9.796, 6.068], [3.198, 8.731, 6.577], [0.568, 2.601, 8.644], [4.171, 1.308, 12.416], [9.346, 1.275, 5.28], [3.977, 10.373, 11.725], [1.461, 1.271, 8.652], [9.196, 4.045, 5.411], [7.56, 5.119, 15.678], [2.922, 8.602, 13.742], [9.273, 3.859, 13.89], [6.15, 9.936, 8.223], [1.002, 10.329, 8.071], [6.038, 3.808, 13.622], [3.392, 6.002, 7.453], [3.493, 7.612, 7.73], [7.057, 5.06, 13.176], [0.441, 7.893, 5.777], [5.853, 1.203, 6.262], [0.282, 7.858, 7.418], [1.754, 5.787, 7.52], [6.083, 5.442, 6.719], [2.887, 5.402, 10.888], [5.089, 10.467, 10.502], [0.398, 6.431, 8.229], [9.341, 2.633, 6.2], [1.645, 9.553, 14.027], [3.541, 2.96, 10.431], [2.081, 8.043, 5.505], [0.166, 2.857, 7.102], [4.703, 9.292, 6.095], [2.914, 4.266, 9.699], [6.062, 10.117, 6.607], [10.09, 9.16, 5.195], [2.698, 5.356, 13.659], [6.029, 2.026, 8.722], [8.645, 2.383, 13.469], [9.2, 10.286, 5.971], [0.837, 9.381, 9.361], [1.405, 3.828, 9.279], [0.876, 9.751, 10.913], [9.614, 5.577, 7.633], [10.253, 0.415, 11.213], [3.831, 2.802, 12.017], [9.706, 2.369, 9.522], [6.267, 6.156, 8.162], [4.21, 9.367, 12.978], [4.55, 5.86, 6.252], [2.417, 10.173, 11.226], [10.116, 6.56, 5.265], [7.469, 5.895, 5.945], [5.995, 3.833, 6.722], [8.076, 2.392, 7.18], [6.222, 0.51, 9.439], [2.651, 7.564, 12.452], [9.087, 5.544, 6.056], [9.059, 1.38, 10.636], [3.85, 4.76, 8.423], [0.164, 8.458, 11.655], [8.58, 2.354, 11.834], [3.271, 7.74, 15.064], [10.229, 6.9, 11.217], [6.465, 2.39, 7.205], [2.578, 3.12, 13.006], [0.449, 6.603, 9.784], [8.338, 5.162, 14.231], [9.961, 4.749, 20.156], [8.16, 0.858, 19.646], [4.714, 0.552, 21.795], [8.206, 1.813, 23.374], [4.299, 4.968, 17.931], [1.312, 6.023, 19.676], [3.04, 3.413, 18.462], [6.452, 2.964, 23.803], [1.46, 7.456, 18.047], [6.401, 8.79, 18.314], [9.953, 4.399, 22.272], [9.952, 1.962, 19.658], [4.714, 5.801, 21.79], [9.96, 0.523, 23.748], [1.203, 0.557, 21.791], [4.708, 7.061, 23.371], [7.052, 2.517, 13.926], [5.154, 3.957, 14.912], [9.962, 8.214, 23.801], [8.21, 8.529, 21.988], [4.711, 8.528, 21.983], [6.467, 9.917, 20.142], [8.93, 5.499, 17.922], [4.707, 1.813, 23.374], [6.398, 2.036, 20.21], [4.701, 6.052, 19.566], [8.369, 7.97, 18.391], [8.401, 6.878, 16.48], [4.673, 2.278, 18.124], [1.204, 1.814, 23.373], [1.356, 10.036, 18.09], [1.203, 3.281, 21.981], [1.206, 7.064, 23.368], [2.962, 9.942, 20.153], [9.973, 8.187, 16.354], [10.006, 3.526, 18.275], [6.463, 0.523, 23.746], [4.706, 3.275, 21.979], [2.956, 5.772, 23.733], [9.959, 9.651, 22.275], [8.202, 5.807, 21.791], [2.955, 4.394, 22.269], [8.204, 3.28, 21.983], [1.198, 5.804, 21.788], [2.935, 1.97, 19.972], [2.964, 4.637, 20.133], [6.465, 4.475, 20.057], [10.316, 8.664, 18.35], [3.036, 7.204, 19.981], [2.957, 8.211, 23.799], [1.352, 2.272, 17.994], [4.686, 0.906, 19.649], [1.247, 4.787, 18.067], [6.457, 5.772, 23.747], [10.209, 7.305, 19.913], [6.457, 8.213, 23.805], [3.061, 8.718, 18.568], [6.462, 9.647, 22.277], [8.214, 0.556, 21.792], [1.2, 0.91, 19.614], [8.444, 6.29, 19.728], [6.455, 4.398, 22.274], [9.429, 2.781, 16.624], [9.954, 2.965, 23.801], [2.957, 0.522, 23.742], [8.208, 7.061, 23.375], [2.956, 2.963, 23.799], [1.935, 3.798, 15.241], [9.886, 9.986, 19.95], [1.209, 8.531, 21.977], [9.953, 5.773, 23.743], [2.96, 9.647, 22.274], [6.82, 2.572, 16.534], [0.797, 1.692, 15.585], [4.986, 6.223, 15.854], [4.653, 10.023, 18.158], [6.741, 7.895, 16.41], [4.648, 7.55, 18.062], [9.178, 6.542, 14.461], [6.854, 3.222, 19.658], [7.118, 5.297, 10.105], [1.333, 6.235, 15.828], [6.495, 7.058, 19.666], [2.422, 4.036, 14.035], [5.18, 3.689, 12.236], [9.372, 1.119, 14.094], [7.849, 2.976, 18.762], [9.838, 9.172, 13.968], [7.576, 0.087, 17.938]]}, "structure_after_r2SCAN": {"cell_angstrom": [10.5, 10.5, 29.0], "elements": "O O Si O O O O Si Si O O Si O O O Si O O Si Si Si O O Si O O O Si O O Si Si O O O O O Si Si O O O Si Si O O Si O O Si O O O O O O O O O Si O Si Si O O O O Si Si O O Si O Hf O Hf O Hf Hf O O Hf Hf O O O O Hf O O O O O O O Hf O Hf O Hf O Hf O O Hf O O Hf O O O Hf O Hf O O O O O Hf O O O Hf O O O O Hf Hf O Hf Hf Hf O O O Hf O O O O O Hf Sr Sr Sr O O O O B Sr Sr O B O O O Sr O", "tags": "01110100010100111001001000001100110001001010111011101010000110101111011111221112112122221122211211111212211122222222111112111212122112122221122211111111111111111", "positions_angstrom": [[2.293, 9.936, 7.171], [7.746, 0.597, 10.13], [2.301, 6.155, 12.191], [0.684, 6.032, 12.204], [10.026, 10.475, 7.376], [8.727, 6.795, 11.282], [7.614, 9.796, 6.068], [3.198, 8.731, 6.577], [0.568, 2.601, 8.644], [4.316, 1.406, 12.394], [9.346, 1.275, 5.28], [4.03, 10.488, 11.695], [1.461, 1.271, 8.652], [9.196, 4.045, 5.411], [7.745, 5.391, 15.616], [3.016, 8.715, 13.663], [9.365, 4.111, 13.744], [6.15, 9.936, 8.223], [1.002, 10.329, 8.071], [6.142, 4.016, 13.602], [3.392, 6.002, 7.453], [3.493, 7.612, 7.73], [7.122, 5.293, 13.144], [0.441, 7.893, 5.777], [5.853, 1.203, 6.262], [0.282, 7.858, 7.418], [1.754, 5.787, 7.52], [6.083, 5.442, 6.719], [2.906, 5.486, 10.829], [5.119, 10.502, 10.471], [0.398, 6.431, 8.229], [9.341, 2.633, 6.2], [1.758, 9.678, 13.948], [3.575, 3.028, 10.469], [2.081, 8.043, 5.505], [0.166, 2.857, 7.102], [4.703, 9.292, 6.095], [2.916, 4.291, 9.701], [6.062, 10.117, 6.607], [10.09, 9.16, 5.195], [2.825, 5.488, 13.583], [6.029, 2.026, 8.722], [8.768, 2.602, 13.419], [9.2, 10.286, 5.971], [0.886, 9.397, 9.372], [1.415, 3.82, 9.293], [0.936, 9.831, 10.908], [9.614, 5.577, 7.633], [10.273, 0.459, 11.216], [3.945, 2.904, 12.037], [9.707, 2.368, 9.493], [6.267, 6.156, 8.162], [4.304, 9.461, 12.91], [4.55, 5.86, 6.252], [2.458, 10.332, 11.216], [10.116, 6.56, 5.265], [7.469, 5.895, 5.945], [5.995, 3.833, 6.722], [8.076, 2.392, 7.18], [6.253, 0.532, 9.425], [2.732, 7.674, 12.373], [9.087, 5.544, 6.056], [9.074, 1.418, 10.632], [3.85, 4.76, 8.423], [0.261, 8.534, 11.661], [8.63, 2.433, 11.804], [3.42, 7.882, 14.978], [10.274, 6.993, 11.233], [6.465, 2.39, 7.205], [2.737, 3.21, 13.081], [0.426, 6.632, 9.78], [8.46, 5.419, 14.138], [10.283, 5.122, 20.036], [8.493, 1.218, 19.533], [5.038, 0.942, 21.672], [8.53, 2.204, 23.251], [4.605, 5.325, 17.828], [1.615, 6.389, 19.56], [3.355, 3.759, 18.339], [6.776, 3.355, 23.68], [1.754, 7.801, 17.925], [6.703, 9.136, 18.2], [10.276, 4.79, 22.149], [10.288, 2.32, 19.576], [5.038, 6.192, 21.666], [10.283, 0.914, 23.625], [1.527, 0.947, 21.668], [5.032, 7.452, 23.248], [7.18, 2.749, 13.902], [5.271, 4.198, 14.891], [10.286, 8.605, 23.678], [8.534, 8.92, 21.865], [5.035, 8.919, 21.86], [6.791, 10.296, 20.01], [9.226, 5.819, 17.808], [5.031, 2.204, 23.251], [6.709, 2.412, 20.1], [4.996, 6.424, 19.452], [8.658, 8.299, 18.268], [8.643, 7.168, 16.374], [5.005, 2.63, 18.016], [1.528, 2.205, 23.25], [1.644, 10.387, 17.938], [1.527, 3.671, 21.858], [1.529, 7.455, 23.245], [3.272, 10.318, 20.013], [10.226, 8.454, 16.227], [10.326, 3.864, 18.176], [6.787, 0.914, 23.623], [5.03, 3.666, 21.856], [3.28, 6.162, 23.61], [10.283, 10.042, 22.152], [8.526, 6.198, 21.668], [3.279, 4.785, 22.146], [8.528, 3.67, 21.86], [1.522, 6.195, 21.665], [3.26, 2.341, 19.851], [3.285, 5.011, 20.008], [6.828, 4.852, 19.93], [10.601, 9.002, 18.212], [3.334, 7.586, 19.863], [3.28, 8.602, 23.676], [1.662, 2.608, 17.892], [5.008, 1.264, 19.531], [1.556, 5.128, 17.968], [6.781, 6.162, 23.624], [10.509, 7.666, 19.782], [6.78, 8.604, 23.682], [3.357, 9.07, 18.439], [6.786, 10.037, 22.154], [8.538, 0.947, 21.669], [1.526, 1.258, 19.492], [8.741, 6.641, 19.609], [6.779, 4.789, 22.15], [9.735, 3.115, 16.531], [10.278, 3.356, 23.678], [3.28, 0.913, 23.618], [8.532, 7.452, 23.252], [3.279, 3.354, 23.676], [2.184, 4.008, 15.29], [10.205, 10.341, 19.818], [1.532, 8.922, 21.854], [10.277, 6.163, 23.62], [3.283, 10.038, 22.151], [7.12, 2.844, 16.486], [1.037, 1.881, 15.554], [5.252, 6.515, 15.77], [4.97, 10.377, 18.038], [7.018, 8.232, 16.297], [4.947, 7.904, 17.943], [9.3, 6.803, 14.332], [7.194, 3.583, 19.556], [6.903, 5.698, 10.305], [1.543, 6.467, 15.776], [6.794, 7.43, 19.559], [2.613, 4.194, 14.055], [5.278, 3.832, 12.221], [9.526, 1.385, 14.096], [8.198, 3.318, 18.676], [9.927, 9.418, 13.898], [7.933, 0.437, 17.814]]}, "run_times": ["melt and quench of 2 cells with the learned potential PET-MAD, 64 runs (161 atoms): 2,542 to 6,473 s each on 4 vCPUs (AMD EPYC, Intel Xeon).", "r²SCAN relaxation, 127 runs (161 atoms): 115 to 875 s each on 16 vCPUs (AMD EPYC, Intel Xeon).", "HSE06 single point, 4 runs (161 atoms): 391 to 465 s each on 16 vCPUs (AMD EPYC)."]}